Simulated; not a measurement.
{"material": "amorphous Sn₈₀Zn₂₀ oxide", "nominal_atomic_percent": {"O": 64.29, "Sn": 28.57, "Zn": 7.14}, "how_its_cells_were_made": "The learned potential PET-MAD-S 1.6 cooled 6 melts of about 98 atoms (starting temperature 3100 to 4100 K) at 76 to 210 K/ps, with its pressure corrected to DFT's, to 45% of their starting temperature, and then to 300 K in a few ps. VASP, in r²SCAN+rVV10 without spin, then relaxed each glass's atoms and volume at 0 K. Springs kept the hot anions from pairing. So fast a quench leaves more disorder than a real glass has, and the composition may really crystallise or unmix.", "cell": "Number 2 of 6. One cell's values scatter about the glass's.", "atoms_in_the_cell": {"O": 63, "Sn": 28, "Zn": 7}, "structure": {"method": "A learned potential's quench, last relaxed in r²SCAN+rVV10 by our DFT code.", "cubic_cell_side_angstrom": 10.632, "positions_angstrom": {"O": [[7.51, 1.05, 6.27], [7.51, 8.92, 7.27], [10.21, 7.87, 4.68], [7.78, 9.2, 1.9], [1.35, 7.39, 8.14], [2.04, 2.39, 8.85], [10.39, 6.19, 10.58], [6.79, 6.52, 1.03], [2.25, 8.17, 5.34], [4.64, 3.75, 8.85], [3.78, 6.02, 4.77], [6.0, 5.98, 6.98], [6.29, 10.53, 3.98], [8.97, 6.62, 7.04], [10.31, 4.65, 8.39], [7.41, 2.6, 8.8], [5.04, 9.4, 0.99], [6.13, 8.38, 9.52], [9.21, 6.72, 2.24], [9.01, 4.88, 4.54], [9.05, 3.73, 0.31], [7.66, 3.94, 6.36], [4.31, 6.23, 9.48], [5.08, 2.9, 6.5], [0.37, 4.5, 2.42], [1.95, 10.57, 0.02], [9.18, 10.38, 4.32], [4.84, 8.39, 6.3], [1.43, 0.02, 4.83], [4.82, 0.23, 7.25], [1.03, 2.3, 0.78], [2.95, 8.94, 2.89], [4.74, 1.19, 9.99], [3.73, 3.29, 0.74], [1.92, 10.27, 7.52], [0.53, 2.1, 3.76], [7.43, 0.17, 9.55], [9.81, 10.38, 6.85], [10.51, 9.11, 10.07], [3.3, 3.47, 3.25], [6.36, 3.69, 1.0], [1.34, 7.01, 2.81], [3.76, 9.02, 9.12], [7.45, 7.8, 4.72], [2.63, 5.06, 7.45], [8.5, 7.49, 9.67], [9.05, 1.13, 1.29], [6.42, 1.2, 1.62], [5.29, 7.93, 3.34], [9.9, 1.52, 9.4], [1.71, 4.59, 10.37], [3.65, 1.04, 2.34], [3.94, 0.33, 4.82], [8.42, 2.39, 3.51], [4.01, 6.22, 1.4], [5.78, 2.61, 4.06], [2.16, 7.64, 0.03], [0.65, 5.34, 5.48], [2.24, 2.34, 5.98], [0.21, 9.42, 2.11], [9.86, 2.5, 6.65], [7.16, 5.32, 9.19], [6.42, 5.57, 3.81]], "Sn": [[3.26, 3.16, 7.44], [5.42, 10.25, 9.06], [7.57, 2.15, 0.15], [8.62, 1.13, 7.9], [7.33, 3.86, 4.35], [2.51, 1.83, 4.09], [1.72, 9.23, 9.17], [7.3, 7.38, 2.75], [5.59, 6.91, 5.25], [9.65, 4.63, 6.5], [2.35, 5.99, 9.2], [7.18, 7.17, 8.16], [3.31, 9.61, 6.32], [5.68, 1.13, 5.62], [10.48, 5.89, 3.7], [8.82, 8.82, 5.8], [4.42, 7.79, 0.06], [3.42, 6.96, 3.09], [10.39, 1.1, 5.33], [7.93, 0.42, 2.86], [0.26, 3.27, 9.73], [4.99, 2.67, 2.19], [8.41, 5.69, 0.19], [1.09, 8.96, 3.85], [2.9, 1.64, 10.55], [0.3, 7.78, 0.99], [4.69, 9.97, 2.85], [6.3, 4.02, 7.82]], "Zn": [[10.14, 6.89, 8.63], [2.2, 6.35, 6.07], [10.04, 2.83, 2.3], [4.99, 4.71, 10.58], [2.07, 4.05, 1.68], [0.03, 0.31, 0.48], [7.82, 9.1, 10.58]]}}, "density": {"method": "The volume that VASP's r²SCAN+rVV10 gave after the learned potential's quench.", "known_error": "It was 4% from the measured density (root mean square) in 45 oxide glasses and dense films.", "g_per_cm3": 6.62}, "thermal_conductivity": {"method": "Calculated by the harmonic theory of Allen and Feldman, in r²SCAN+rVV10 without spin, by our plane-wave PAW DFT code. That relaxed the cell's atoms again at its volume, to 0.003 eV/Å, and found its force constants by perturbation theory, at 500 eV and Γ. They were interpolated to 4×4×4 wavevectors, with the long-ranged forces of the Born charges. A mode's diffusivity sums its couplings to the others by the heat flux, and we gave that sum's delta function a Gaussian's standard deviation of 1.1 meV, which is four spacings of the lower half of the modes. The modes have Bose–Einstein statistics, and the structure is frozen at every temperature. Anharmonicity, the long free paths of sound waves, any electrons' heat and a film's interfaces are left out.", "known_error": "It usually reads low, and it failed its check on films. For about 55 bulk oxide glasses at room temperature, it gave a median 0.8 of the measured value, and 0.65 to 1.1 for eight in ten. About a quarter of those were measured as diffusivities, which we multiplied by our own heat capacities. For 19 oxide and nitride films the median was 0.8 too, but that range was 0.5 to 1.6, and it predicted the changes between one laboratory's films no better than assuming none. In–Zn and In–Ga–Zn oxides read 0.45 to 0.75, and no oxide of Hf or Zr could be checked. Other temperatures are nearly unchecked, and the cold values can be much lower still, as Si₃N₄'s was at 100 K.", "at_300_k_w_per_m_k": 0.811, "along_x_y_and_z_at_300_k_w_per_m_k": [0.851, 0.77, 0.81], "by_temperature_w_per_m_k": {"100 K": 0.438, "150 K": 0.584, "200 K": 0.687, "250 K": 0.76, "300 K": 0.811, "400 K": 0.873, "500 K": 0.908, "600 K": 0.928}}, "dielectric_response": {"method": "Perturbation theory in r²SCAN+rVV10 by our DFT code, on a shifted 2×2×2 mesh, with the ions' part from the harmonic modes at Γ. One soft mode can dominate that part in a cell.", "known_error": "These weren't themselves checked against measurements. In 356 oxide cells both constants were a median 2% above those of a method in VASP, whose static constant erred by about 25% against measured oxides. That one was 1.6 to 1.8 times too high for five of nine films with much La or Zr, and only 0.4 to 0.6 of the four highest measured constants, those of Nb₂O₅, SrTa₂O₆, LaLuO₃ and a bismuth borate.", "electronic_dielectric_constant": 4.4, "static_dielectric_constant": 17.3, "mean_born_charges_e": {"O": -2.08, "Sn": 4.09, "Zn": 2.32}}, "notes_on_the_results": {"remarks": ["1 of the 6 melts showed Bragg peaks at first, and ended amorphous only when cooled again, faster."]}, "run_times": ["r²SCAN+rVV10 relaxation, perturbation theory with a field and Allen–Feldman sums in our DFT code (98 atoms): 655 s on 16 vCPUs (AMD EPYC)."]}